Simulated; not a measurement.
{"formula": "Mg6TiO8", "space_group": "Fm-3m", "property": "point defect", "of": {"defect": "Mg vacancy"}, "method": {"name": "HSE06 supercell at one k-point, with the atoms held where r²SCAN left them after a search in PBEsol, and corrected for its size", "program": "VASP 6.6.1, with our DFT code for the band gap and the permittivities, and pydefect 0.10.1 for the correction", "known_error": "This sort of defect wasn't checked systematically, but donors' levels deeper than 0.1 eV were 0.3 eV from measured ones on average, and anion vacancies' 0.5 eV; it binds localised holes less deeply than our study in r²SCAN, by up to 2 eV in the widest gaps."}, "notes": ["At a charge of 0 or above, the vacancy's holes can bond the anions around it in many ways. So further starting structures brought those anions together, or moved one towards the empty site. The most promising new structures, if any, were also relaxed in r²SCAN, and count where it finds them clearly lower. A still lower one isn't ruled out.", "Only the nearest neighbours are listed, so longer bonds may be left out.", "The remaining notes are on the crystal's structure and ground state.", "In a wide-gap oxide of Ti, V, Nb, Ta, Mo or W, the gap in r²SCAN is typically 0 to 15% below the measured edge of absorption, by our tests."], "caution": "Some of these results are doubtful; see the notes after them.", "values": {"host_band_gap_eV": 5.47, "stable_charges": [2, 1, -1, -2], "transition_levels": [{"charges": "+2/+1", "above_valence_band_eV": 0.35, "below_conduction_band_eV": 5.12}, {"charges": "+1/-1", "above_valence_band_eV": 1.01, "below_conduction_band_eV": 4.46}, {"charges": "-1/-2", "above_valence_band_eV": 1.2, "below_conduction_band_eV": 4.27}]}, "structure": {"cell": {"a": 8.427}, "sites": [["Mg", "24d", 0, 0.25, 0.25], ["Ti", "4a", 0, 0, 0], ["O", "8c", 0.25, 0.25, 0.25], ["O", "24e", 0.2319, 0, 0]], "relaxed_in": "r²SCAN", "starting_structure": "a calculated one, made by putting other elements into a structure from the Materials Project or the Crystallography Open Database and relaxing it with the learned potential PET-OMat"}, "ground_state": {"method": "r²SCAN", "program": "our DFT code", "energy_above_hull_meV_per_atom": 32, "magnetic_order": "none"}, "notes_on_the_results": {"notes": ["Charges from +2 to −2 were calculated, in a supercell of 90 atoms whose images lie 10.3 Å apart. There, at one mean-value k-point, away from Γ, VASP relaxed 33 defect structures with PBEsol, and then, with r²SCAN, the best at each charge that the defect held. A relaxation stops, often at its first step in the second functional, once it is predicted to gain under 4 meV more in the first or 8 meV in the second, and that gain is counted. One that runs out of steps may have up to 50 meV left. The size correction (after Kumagai and Oba) uses a static permittivity of 11.9.", "VASP then ran HSE06 on five of the defect's structures and on the perfect cell, with the atoms held. Those are the states that were stable in r²SCAN or might become so, and the hybrid hasn't tested any other charge. The valence-band top is the perfect cell's highest level, moved by r²SCAN's step from its k-point to the true top, and the gap of 5.5 eV is HSE06's by our DFT code.", "A hybrid can put a charge's structures and spins in another order than r²SCAN does, and tends to favour bonds between anions. So any other one that r²SCAN had relaxed was to be repeated too, if by r²SCAN's differences of energy it would come within 0.2 eV of being stable in HSE06, or within 0.8 eV where it has more such bonds than r²SCAN's choice. That added one run, at a charge of +2. For the charge of +2, a state with one more such bond and no unpaired electron lies 0.04 eV below the first one that HSE06 ran, and takes its place. r²SCAN had put it 0.26 eV above its own choice.", "As the Fermi level rises through the gap, the defect's charge goes from +2 to +1, then −1, then −2. (+2/+1) lies 0.35 eV above the valence-band top and 5.12 eV below the conduction-band bottom. (+1/−1) lies 1.01 eV above the valence-band top and 4.46 eV below the conduction-band bottom. It takes more than one electron at once (negative U), and there the charge 0 lies 0.21 eV higher. (−1/−2) lies 1.20 eV above the valence-band top and 4.27 eV below the conduction-band bottom.", "Counting from the valence-band top, the study from r²SCAN's energies, in the same gap, has (+2/−1) unsettled at 0.60 eV; (−1/−2) at 1.85 eV. That study's energy at a charge of −1 isn't plain r²SCAN's, whose self-interaction tends to spread a carrier. The trapped hole's energy is taken from its orbital, as calculated in the same structure without that carrier. Not all of that study's levels are settled.", "At a charge of −2, its 6 nearest O (at first 2.11 Å away) move about 0.15 Å outwards. At a charge of −1, with one unpaired electron and 85% of the atoms' spin on two O, its 6 nearest O (at first 2.11 Å away) move about 0.15 Å outwards. At a charge of +1, with one unpaired electron and 97% of the atoms' spin on two O, one O atom nearby moves 1.0 Å, and then has 1 O at 1.34 Å, while one other O atom moves 0.9 Å. At a charge of +2, one O atom nearby moves 1.8 Å, into the empty site, and then has 2 O at 1.45 to 1.56 Å.", "At a charge of +2, HSE06 leaves a force of 1.3 eV/Å, net of any in the perfect cell, on an atom, so that state might gain up to some tenths of an eV by relaxing. With self-interaction taken out, the study in r²SCAN traps a hole 1.85 eV from the valence-band top, at a charge of −1. Methods can differ by half an eV or more on such a carrier, even on one structure.", "In the study in r²SCAN, the last hole at a charge of +2 is bound hardly more deeply, if at all, than one that traps itself in the perfect crystal, which gains 0.58 eV with its self-interaction avoided. So it may belong or pass to the host, and that charge may not be stable. In such a compound of Ti, HSE06's gap may be too wide as well as too narrow, and the levels' depths err with it."]}, "run_times": {"this_property": ["Our DFT code, r²SCAN single point (15 atoms, 4×4×4 k-mesh): 7 s on 4 vCPUs (AMD EPYC).", "Our DFT code, HSE06 single point with band energies (15 atoms, 4×4×4 k-mesh, bands at 1 k-point): 16 s on 16 vCPUs (AMD EPYC).", "Our DFT code, r²SCAN single point with band energies (15 atoms, 5×5×5 k-mesh, bands at 4 k-points): 6 s on 4 vCPUs (AMD EPYC).", "Our DFT code, r²SCAN DFPT Γ-point phonons, permittivity and Born charges with their ground state (15 atoms, 4×4×4 k-mesh, further k-points of its own for the field's response): 20 s on 16 vCPUs (AMD EPYC).", "pydefect, finite-size charge corrections, 41 runs: 1 to 4 s each on 4 vCPUs, summing to 1.9 min.", "Its runs, timed or not, include those on the perfect crystal, and the semilocal search for the defect's structures."]}}